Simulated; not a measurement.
{"subject": "a clean grain boundary", "material": "Rh (fcc)", "boundary": "Σ3 (552)/(112)[1-10] asymmetric tilt boundary", "method": "Plane-wave PAW DFT in our DFT code, at 0 K, without vibrations or spin–orbit coupling. The cell is a periodic bicrystal of 125 atoms, with two equivalent boundaries about 16 Å apart. r²SCAN relaxed its atoms (to 0.01 eV/Å, from a shaken start in place of the program's test for saddles) and its third vector, with the other two held at r²SCAN's bulk lattice. The boundary's energy is the bicrystal's excess over the perfect crystal, on the same k-points in the plane. The work of separation is the energy to part one boundary into two faces in the same repeat, so it has no plastic work and no larger reconstruction. The faces are as the cut leaves them, and may keep part of the boundary. r²SCAN relaxed the faces on a coarser mesh, and their energy is on the bicrystal's. The values in PBEsol and RPBE are single points on r²SCAN's structures, scaled evenly to each method's own bulk volume. The bicrystal's mesh has 64 k-points, a Gaussian smearing of 0.15 eV is extrapolated to none, and the smooth cutoff's middle is 450 eV in r²SCAN, 450 eV in PBEsol and 450 eV in RPBE. The search for lower electronic states was on for these energies.", "search": "Potentials only proposed the structures. 830 trials, many with annealing, varied the grains' slide and the boundary's number of atoms, in repeats of up to 2 coincidence cells. Most ran on the learned potential NEP89, and the learned potential PET-MAD ranked the best. The first two searches, which were independent, ended on the same energy. r²SCAN relaxed 2 candidates, and this is the lowest that ended soundly, or the simplest within 0.003 J/m² plus 0.7% of it. The cut is the weakest that the potential found among 95 flat and wavy ones, with the two weakest compared in r²SCAN.", "lab_check": "This sort missed its lab check, of clean boundaries in metals. The median of three of our higher-energy boundaries stood for a polycrystal. The energies were measured hot, and ours are at 0 K. Works of separation are unchecked.", "our_tests": "These are of samples from all our crystals. Of 62 boundaries searched again, about three times as long and from other seeds, 4 fell by 3 to 5% in energy and no other by over 1%. In 30, grains 1.7 times as thick changed the energy by 1.3% on average (at most 6.5%), and the excess volume by 0.03 Å (10% of its mean). Relaxing 13 again, with no symmetry and the program's own tolerances and test for saddles, left 12 within 0.5%, while one grain of the other transformed. On six, VASP's r²SCAN was within 3% of our DFT code's in the work of separation, and in the energy within 4%, or 0.003 J/m² for a twin of 0.02.", "geometry": {"disorientation_deg": 60.0, "lower_grain's_directions": {"x": "[1-10]", "y": "[11-5]"}, "r²SCAN_lattice_constants_A": [3.801, 3.801, 3.801], "in_series": ["the misorientation of the (111) twin, on other planes through [1-10], at 19.5° (the plane's inclination to (111))"]}, "boundary_energy_J_m2": {"r²SCAN": 0.624, "PBEsol": 0.67, "RPBE": 0.549}, "work_of_separation_J_m2": {"r²SCAN": 4.57, "PBEsol": 4.98, "RPBE": 3.67}, "agreement": "The methods agree on the sign of the boundary's energy, and span 19% of r²SCAN's value. The methods agree on the sign of the work of separation, and span 29% of r²SCAN's value.", "r²SCAN_plain_faces": {"about": "r²SCAN relaxed the perfect crystal's slab, 14 Å thick or more and in its smallest repeat, at the flat cut on this plane that the potential found weakest. Where the grains' planes differ, it's the mean of their two slabs. The work to those faces is the work of that cleaving less the boundary's energy.", "work_of_cleaving_the_perfect_crystal_J_m2": 5.18, "work_of_separation_to_those_faces_J_m2": 4.56}, "r²SCAN_form": {"about": "A bond joins atoms within 3.24 Å. An atom is disturbed if its nearest shells, of twelve or more atoms, lie, as a root mean square, over a tenth of the shortest bond from their places in either grain. A hole's radius is the distance from its middle to the nearest nucleus. Counts are for one boundary.", "excess_volume_A3_per_A2": 0.15, "repeat_in_coincidence_cells": 1, "repeat's_area_A2": 53.1, "the_boundary's_plane_is": "no mirror or glide plane", "disturbed_atoms_per_nm2": 24.5, "net_bonds_missing_per_nm2": 7.5, "bonds_cut_in_separation_per_nm2": 52.8, "shortest_distances_A": {"bicrystal": {"Rh–Rh": 2.57}, "bulk": {"Rh–Rh": 2.69}}, "roomiest_hole's_radius_A": {"bicrystal": 2.05, "bulk": 1.9}}, "r²SCAN_sites": {"about": "The 12 most disturbed of the boundary's unlike sites, and then the bulk's.", "columns": ["element", "height_over_the_boundary_A", "in_each_repeat", "bonds", "shortest_bond_A", "mean_bond_A", "voronoi_volume_A3", "bader_charge_e"], "rows": [["Rh", 2.05, 1, 12, 2.63, 2.68, 13.6, -0.03], ["Rh", 1.26, 1, 12, 2.64, 2.69, 13.7, -0.02], ["Rh", 0.47, 1, 12, 2.65, 2.69, 13.7, -0.01], ["Rh", -0.32, 1, 12, 2.66, 2.69, 13.7, -0.02], ["Rh", 0.98, 1, 11, 2.64, 2.75, 15.4, 0.0], ["Rh", -1.1, 1, 12, 2.66, 2.69, 13.7, -0.01], ["Rh", -1.88, 1, 12, 2.65, 2.69, 13.7, -0.02], ["Rh", -2.64, 1, 11, 2.6, 2.65, 13.8, -0.03], ["Rh", 2.82, 1, 11, 2.57, 2.66, 13.9, 0.0], ["Rh", -1.33, 1, 11, 2.66, 2.75, 15.8, -0.01], ["Rh", 0.31, 1, 11, 2.57, 2.68, 14.2, 0.01], ["Rh", -0.42, 1, 10, 2.6, 2.68, 15.4, 0.02], ["Rh", "bulk", null, 12, 2.69, 2.69, 13.7, 0.0]]}, "r²SCAN_other_forms": [{"repeat_in_coincidence_cells": 1, "boundary_energy_J_m2": 0.656, "excess_volume_A3_per_A2": 0.04}], "r²SCAN_structure": {"about": "The relaxed bicrystal, in Cartesian Å. One boundary lies at z = 16.31, and the other at about 2.", "cell": [[2.687, 0.0, 0.0], [0.0, 19.749, 0.0], [-1.344, -6.252, 32.62]], "atoms": ["Rh 2.02 8.53 0.33", "Rh 2.02 15.21 0.40", "Rh 2.02 2.15 0.61", "Rh 0.67 10.71 1.12", "Rh 0.67 17.42 1.19", "Rh 2.02 4.75 1.28", "Rh 2.02 12.90 1.90", "Rh 2.02 -0.09 2.01", "Rh 0.67 6.96 2.10", "Rh 0.67 15.08 2.69", "Rh 2.02 9.16 2.89", "Rh 0.67 3.13 2.91", "Rh 2.02 17.25 3.47", "Rh 0.67 11.36 3.69", "Rh 2.02 5.42 3.84", "Rh 0.67 -0.33 4.23", "Rh 2.02 13.56 4.48", "Rh 0.67 7.65 4.66", "Rh 2.02 1.84 4.86", "Rh 0.67 15.74 5.27", "Rh 2.02 9.87 5.46", "Rh 0.67 4.01 5.64", "Rh 2.02 17.92 6.03", "Rh 0.67 12.08 6.26", "Rh 2.02 6.21 6.46", "Rh 0.67 0.38 6.74", "Rh 2.02 14.27 7.06", "Rh 0.67 8.41 7.25", "Rh 2.02 2.56 7.48", "Rh 0.67 16.46 7.85", "Rh 2.02 10.61 8.05", "Rh 0.67 4.75 8.24", "Rh 2.02 -1.09 8.58", "Rh 0.67 12.80 8.85", "Rh 2.02 6.95 9.04", "Rh 0.67 1.09 9.31", "Rh 2.02 15.00 9.66", "Rh 0.67 9.14 9.85", "Rh 2.02 3.28 10.05", "Rh 0.67 17.19 10.42", "Rh 2.02 11.34 10.65", "Rh 0.67 5.48 10.84", "Rh 2.02 -0.38 11.16", "Rh 0.67 13.54 11.44", "Rh 2.02 7.67 11.64", "Rh 0.67 1.83 11.87", "Rh 2.02 15.74 12.26", "Rh 0.67 9.88 12.44", "Rh 2.02 4.01 12.63", "Rh 0.67 -1.84 13.04", "Rh 2.02 12.10 13.24", "Rh 0.67 6.19 13.42", "Rh 2.02 0.33 13.67", "Rh 0.67 14.33 14.06", "Rh 2.02 8.38 14.21", "Rh 0.67 2.50 14.43", "Rh 2.02 16.62 14.98", "Rh 0.67 10.59 15.01", "Rh 2.02 4.67 15.21", "Rh 2.02 12.79 15.80", "Rh 0.67 0.09 15.89", "Rh 0.67 6.85 15.99", "Rh 0.67 15.00 16.62", "Rh -0.67 2.33 16.71", "Rh -0.67 9.04 16.78", "Rh 0.67 -2.15 17.29", "Rh 0.67 4.54 17.50", "Rh 0.67 11.22 17.57", "Rh -0.67 0.09 18.19", "Rh -0.67 6.76 18.30", "Rh -0.67 13.41 18.36", "Rh 0.67 2.32 19.02", "Rh 0.67 8.96 19.09", "Rh 0.67 15.56 19.13", "Rh -0.67 -2.03 19.73", "Rh -0.67 4.54 19.81", "Rh -0.67 11.15 19.88", "Rh 0.67 0.16 20.56", "Rh 0.67 6.74 20.61", "Rh 0.67 13.34 20.66", "Rh -0.67 2.35 21.35", "Rh -0.67 8.94 21.40", "Rh -0.67 15.53 21.41", "Rh 0.67 -2.02 22.11", "Rh 0.67 4.55 22.14", "Rh 0.67 11.14 22.19", "Rh -0.67 0.16 22.89", "Rh -0.67 6.75 22.93", "Rh -0.67 13.33 22.98", "Rh 0.67 2.36 23.68", "Rh 0.67 -4.22 23.73", "Rh 0.67 8.94 23.73", "Rh -0.67 -2.03 24.45", "Rh -0.67 4.55 24.47", "Rh -0.67 11.14 24.51", "Rh 0.67 0.16 25.22", "Rh 0.67 6.75 25.26", "Rh 0.67 13.33 25.30", "Rh -0.67 2.36 26.01", "Rh -0.67 8.94 26.05", "Rh -0.67 -4.22 26.06", "Rh 0.67 4.55 26.79", "Rh 0.67 -2.03 26.79", "Rh 0.67 11.14 26.84", "Rh -0.67 0.17 27.54", "Rh -0.67 6.75 27.59", "Rh -0.67 13.33 27.63", "Rh 0.67 2.36 28.33", "Rh 0.67 8.95 28.38", "Rh 0.67 -4.23 28.41", "Rh -0.67 -2.04 29.11", "Rh -0.67 4.55 29.12", "Rh -0.67 11.14 29.17", "Rh 0.67 0.16 29.85", "Rh 0.67 6.75 29.91", "Rh 0.67 13.34 29.96", "Rh -0.67 2.35 30.64", "Rh -0.67 8.96 30.71", "Rh -0.67 -4.23 30.79", "Rh 0.67 -2.06 31.39", "Rh 0.67 4.54 31.43", "Rh 0.67 11.17 31.50", "Rh -0.67 0.09 32.16", "Rh -0.67 6.74 32.22", "Rh -0.67 13.40 32.33"]}, "notes_on_the_results": {"doubts": ["In r²SCAN the cleaved cell is spin-polarised."]}, "run_times": ["search for the boundary's low forms, on the learned potential NEP89 (in LAMMPS) and the learned potential PET-MAD, 2 runs: 511 to 604 s each on 16 vCPUs (AMD EPYC).", "r²SCAN relaxation of the bulk, in our DFT code (1 atoms): 15 s on 16 vCPUs (AMD EPYC).", "r²SCAN relaxation of one form of the boundary, with single points of it and of the perfect crystal, in our DFT code, 2 runs (125 to 127 atoms): 1,245 to 1,463 s each on 16 vCPUs (AMD EPYC).", "r²SCAN single points of the bicrystal and the perfect crystal, in our DFT code (125 atoms): 7,056 s on 32 vCPUs (AMD EPYC).", "search for the weakest cut, on the learned potential PET-MAD (125 atoms): 145 s on 16 vCPUs (AMD EPYC).", "r²SCAN relaxation and single point of the cleaved cell, in our DFT code (125 atoms): 638 s on one H100.", "r²SCAN relaxation and single point of the cleaved cell, in our DFT code (125 atoms): 9,825 s on 32 vCPUs (AMD EPYC).", "PBEsol relaxation of the bulk, in our DFT code (1 atoms): 12 s on 16 vCPUs (AMD EPYC).", "PBEsol single points of the bicrystal and the perfect crystal, in our DFT code (125 atoms): 125 s on one H100.", "PBEsol single point of the cleaved cell, in our DFT code (125 atoms): 36 s on one H100.", "RPBE relaxation of the bulk, in our DFT code (1 atoms): 13 s on 16 vCPUs (AMD EPYC).", "RPBE single points of the bicrystal and the perfect crystal, in our DFT code (125 atoms): 137 s on one H100.", "RPBE single point of the cleaved cell, in our DFT code (125 atoms): 44 s on one H100.", "r²SCAN single points of the bicrystal and the perfect crystal, in our DFT code (127 atoms): 214 s on one H100.", "search for the perfect crystal's weakest flat cut, on the learned potential PET-MAD (55 atoms): 26 s on 8 vCPUs (AMD EPYC).", "r²SCAN relaxation and single point of the cleaved cell, in our DFT code (55 atoms): 8,408 s on 16 vCPUs (Intel Xeon).", "r²SCAN relaxation and single point of the cleaved cell, in our DFT code (19 atoms): 1,142 s on 8 vCPUs (Intel Xeon)."]}